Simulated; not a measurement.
{"formula": "YNi4Cd", "space_group": "F-43m", "property": "phonon-limited electrical resistivity", "method": {"name": "An attempt at harmonic phonons and their coupling to each spin's electrons by linear response in PBEsol, without spin–orbit coupling", "program": "dft", "known_error": "It leaves out magnons and disorder of the spins, and in our tests it gave 0.24 to 0.79 times the measured resistivities of seven magnets that are ordered at 300 K, and Fe's current a polarisation of 21%, against 77% measured in a film (arXiv:2412.20531)."}, "notes": ["It's in PBEsol since we don't run r²SCAN's linear response on magnets."], "caution": "The crystal's structure or ground state is in some doubt; see the notes after the results.", "values": {"resistivity_300K_microohm_cm": null}, "structure": {"cell": {"a": 6.97}, "sites": [["Y", "4a", 0, 0, 0], ["Ni", "16e", 0.6238, 0.6238, 0.6238], ["Cd", "4c", 0.25, 0.25, 0.25]], "relaxed_in": "r²SCAN", "starting_structure": "a calculated one from the Open Quantum Materials Database"}, "ground_state": {"method": "r²SCAN", "program": "dft", "energy_above_hull_meV_per_atom": 0, "magnetic_order": "ferromagnetic", "kind_of_order_is_decided_in_this_method": false}, "notes_on_the_results": {"notes": ["No value is given. PBEsol loses its moments, so the response would be of another state than the ground state's. Either state may be the real one.", "The remaining notes are on the crystal's structure and ground state.", "The magnetic order is undecided, since the lowest states are too close to rank with confidence. DFT often gives a metal weak moments that the real one lacks, so this one's may not be real."]}, "run_times": {"this_property": ["PBEsol single point, 3 runs (6 atoms): from 6 s (10×10×10 k-mesh) to 9 s (10×10×10 k-mesh, spin-polarised) on 4 vCPUs (AMD EPYC), summing to 22 s.", "PBEsol relaxation (6 atoms, 432 k-points, 4 steps): 7 s on 4 vCPUs (AMD EPYC).", "Together these used 1.9 vCPU-minutes."]}}